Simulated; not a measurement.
{"formula": "Sr2Fe3O3Se2", "space_group": "Pbam", "property": "relaxed structure and formation energy", "method": {"name": "r²SCAN", "program": "dft", "known_error": "On compounds other than oxides and halides in our tests, it missed measured formation enthalpies by 0.06 eV per atom and volumes by 1.6% on average. Its competing phases and elements may have used one too. Put on one zero, their energies agreed within 0.13 meV per atom in nine of ten, but about one magnetic run in fifty ended in another state."}, "notes": ["A learned potential took the relaxation's first steps, and DFT finished it. No distortion of lower symmetry was looked for, except any that an order of spins or orbitals brings, so the crystal may be unstable against one.", "The hull is built from a list of measured and predicted phases of these elements, in the same method. Most of those were relaxed by a learned potential and then loosely by DFT, which in a few left the potential's cell as it was.", "In our tests the cohesive energies of 22 transition metals missed by 0.4 eV per atom on average, and a compound carries its elements' errors in proportion.", "A label such as Fe1 counts that element's sites, in the structure's order.", "Our list of phases has no other structure of this formula, so none was compared.", "Its gap is called direct or indirect in the zone of the magnetic cell, which is twice as large as the crystal's primitive cell and folds its bands.", "r²SCAN can choose the wrong magnetic order, or give one to a crystal that really has none.", "r²SCAN puts the magnetic metals Cr, Fe and Co too low in energy beside many of their compounds, so this crystal's energy above the hull may be too high."], "caution": "Some of these results are doubtful; see the notes after them.", "structure": {"cell": {"a": 7.81, "b": 10.266, "c": 3.947}, "sites": [["Sr", "4g", 0.0914, 0.3493, 0], ["Fe", "2a", 0, 0, 0], ["Fe", "4h", 0.2435, 0.5868, 0.5], ["O", "2d", 0, 0.5, 0.5], ["O", "4g", 0.2329, 0.0824, 0], ["Se", "4h", 0.0988, 0.8348, 0.5]], "relaxed_in": "r²SCAN", "before_relaxation": {"source": "a calculated one from the Open Quantum Materials Database", "space_group": "Pbam", "cell": {"a": 7.859, "b": 10.233, "c": 4.032}, "sites": [["Sr", "4g", 0.0931, 0.3496, 0], ["Fe", "2a", 0, 0, 0], ["Fe", "4h", 0.2404, 0.5905, 0.5], ["O", "2d", 0, 0.5, 0.5], ["O", "4g", 0.2349, 0.0858, 0], ["Se", "4h", 0.0971, 0.837, 0.5]]}}, "values": {"formation_energy_eV_per_atom": -1.71, "energy_above_hull_meV_per_atom": 101, "cohesive_energy_eV_per_atom": 4.83, "band_gap_eV": 0.91, "gap_is_direct": true, "least_direct_gap_eV": 0.91, "density_g_per_cm3": 5.76, "volume_Å3_per_atom": 15.82, "magnetic_order": "antiferromagnetic", "kind_of_order_is_decided_in_this_method": true, "net_moment_μB_per_formula_unit": 0.0, "dimensions_of_bonding": 3, "is_polar": false, "nearest_neighbours_Å": {"Fe–O": 1.98, "Sr–O": 2.61, "Fe–Se": 2.71}, "neighbours": {"Sr": "5 O at 2.61 to 2.95 Å and 4 Se (2 at 3.11 and 2 at 3.13 Å)", "Fe1": "2 O at 2.01 Å (180° apart) and 4 Se at 2.71 Å [FeO₂Se₄ octahedron, angles 87 to 93°]", "Fe2": "3 O (2 at 1.98 and 1 at 2.10 Å) and 3 Se (1 at 2.79, 1 at 2.87 and 1 at 2.89 Å) [FeO₃Se₃ octahedron, angles 81 to 98°]", "O1": "2 Fe at 2.10 Å (180° apart) and 4 Sr at 2.61 Å", "O2": "3 Fe (2 at 1.98 and 1 at 2.01 Å) and 3 Sr (1 at 2.76, 1 at 2.89 and 1 at 2.95 Å)", "Se": "5 Fe at 2.71 to 2.89 Å and 4 Sr (2 at 3.11 and 2 at 3.13 Å)"}, "shortest_distances_of_other_pairs_Å": {"Fe–Fe": 2.95, "Sr–Fe": 3.34, "Sr–Sr": 3.41}, "lowest_mixture_of_other_formulas": [{"formula": "Fe3O4", "space_group": "Fd-3m", "share_of_atoms": 0.525, "formation_energy_eV_per_atom": -1.639, "structure_is_from": "the Materials Project"}, {"formula": "SrSe", "space_group": "Fm-3m", "share_of_atoms": 0.4, "formation_energy_eV_per_atom": -2.376, "structure_is_from": "the Materials Project"}, {"formula": "Fe", "share_of_atoms": 0.075}], "energy_above_that_mixture_meV_per_atom": 101}, "notes_on_the_results": {"notes": ["Through its 5 O and 4 Se, Sr shares faces with 5 Sr and 8 Fe, and corners with 8 Sr and 9 Fe. Through its 2 O and 4 Se, Fe1 shares faces with 4 Sr and 4 Fe, edges with 2 Fe, and corners with 10 Sr and 4 Fe (Fe–Se–Fe 133°). Through its 3 O and 3 Se, Fe2 shares faces with 6 Sr and 2 Fe, an edge with 1 Fe, and corners with 4 Sr and 9 Fe (Fe–O/Se–Fe 130 to 180°).", "The formation energy is relative to fcc Sr (ferromagnetic in r²SCAN, unlike the real metal; the moments lower that metal by about 8 meV per Sr atom), ferromagnetic bcc Fe, O₂ molecules and trigonal Se.", "In its magnetic order, a distortion shifts atoms by up to 0.04 Å, which is averaged out in the structure that is given. Before that averaging, Fe2 has 3 O (1 at 1.95, 1 at 2.01 and 1 at 2.10 Å).", "Without a U, the gap in r²SCAN of a compound with moments on an open d shell can be several times too narrow."]}, "run_times": {"relaxation_and_ground_state": ["r²SCAN single point, 7 runs (20 atoms): from 16 s (60 k-points, light settings) to 43 s (60 k-points, spin-polarised, light settings) on 4 vCPUs (AMD EPYC), summing to 3.4 min.", "r²SCAN single point, 26 runs (spin-polarised): from 9 s (20 atoms, 60 k-points, light settings) to 44 s (40 atoms, 60 k-points) on 16 vCPUs (AMD EPYC), summing to 10 min.", "r²SCAN relaxation, 2 runs (spin-polarised): 25 s (20 atoms, 60 k-points, 6 steps) and 55 s (40 atoms, 32 k-points, 5 steps) on 16 vCPUs (AMD EPYC).", "r²SCAN single point with band energies, 2 runs (40 atoms, 60 k-points, spin-polarised): 82 s (bands at 15 k-points) and 3.2 min (bands at 92 k-points) on 16 vCPUs (AMD EPYC).", "Together these used 4.5 vCPU-hours."]}}